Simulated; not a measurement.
{"series": "Dopants on 1.39% of the N sites of InN (4.5×10²⁰ cm⁻³)", "what_changes": "the dopant", "about": "These values are gathered from the members' own records, and the series may have further members that aren't given here. A pair of members is compared in the methods that have both. The methods disagree on it if two put it in opposite orders, each by more than any stated margin, and it's otherwise too close to tell if one is within that margin. Signs are counted likewise. A percentage is null where the mean size is within the margin. Agreement between methods doesn't show that they're right.", "quantities": [{"quantity": "free electrons for each dopant, with holes negative", "methods_and_checks": ["Plane-wave PAW calculations in VASP 6.6.1 (our patched build) of ordered supercells with the undoped lattice, on r²SCAN's structures (with rVV10 in a layered host), with no spin–orbit coupling. Our own script unfolds their bands onto the host's."], "members": [{"member": "O", "note": "In r²SCAN a band edge isn't well defined.", "r²SCAN": 1.0, "TASK": 1.0, "LAK": 1.0}, {"member": "S", "note": "In r²SCAN a band edge isn't well defined.", "r²SCAN": 1.0, "TASK": 1.0, "LAK": 1.0}, {"member": "Se", "note": "In r²SCAN a band edge isn't well defined.", "r²SCAN": 1.0, "TASK": 1.0, "LAK": 1.0}, {"member": "Te", "note": "In r²SCAN a band edge isn't well defined.", "r²SCAN": 1.0, "TASK": 1.0, "LAK": 1.0}], "agreement": {"margin": 0.15, "all methods": {"on_each_member's_sign": {"agree": 4, "disagree": 0}, "on_each_pair's_order": {"agree": 0, "disagree": 0, "too_close_to_tell": 6}}, "TASK against r²SCAN": {"on_each_member's_sign": {"agree": 4, "disagree": 0}, "on_each_pair's_order": {"agree": 0, "disagree": 0, "too_close_to_tell": 6}, "mean_difference": 0.0, "mean_absolute_difference_as_percent_of_the_mean_size": 0.0, "mean_absolute_difference_in_changes_between_members_as_percent_of_their_mean_size": null}, "LAK against r²SCAN": {"on_each_member's_sign": {"agree": 4, "disagree": 0}, "on_each_pair's_order": {"agree": 0, "disagree": 0, "too_close_to_tell": 6}, "mean_difference": 0.0, "mean_absolute_difference_as_percent_of_the_mean_size": 0.0, "mean_absolute_difference_in_changes_between_members_as_percent_of_their_mean_size": null}}}, {"quantity": "the change in the gap between the host's band edges, at the undoped lattice, in eV", "methods_and_checks": ["Plane-wave PAW calculations in VASP 6.6.1 (our patched build) of ordered supercells with the undoped lattice, on r²SCAN's structures (with rVV10 in a layered host), with no spin–orbit coupling. Our own script unfolds their bands onto the host's. None of these functionals has the carriers' dynamical screening, which narrows a real doped crystal's gap, and only the hybrid has part of their exchange. The gap's narrowing by carriers missed our check: for Si in β-Ga₂O₃ and Zn in GaAs, HSE06 gave only about 12% of that inferred from measurements, and the meta-GGAs about 5%. For 11 isovalent dopants in tetrahedral hosts and In₂O₃, HSE06's change of gap, with the lattice free, always had the measured sign, and a median error of 0.02 eV, or 18% (15 to 34% in the meta-GGAs). It missed our check on the differences between one host's dopants. The array's shape matters. For 147 dopants in two shapes of cell, scaled to one concentration, r²SCAN's change of gap differed by a median of 0.012 eV (28% of it), and for one in ten by over 0.04 eV, or more than its own size. The edges are the host's own, at Γ and at Γ, and each is the mean of any states that the dopant splits, at one k-point of the cell. Its own states, a split-off one or another valley may lie further into the gap."], "members": [{"member": "O", "note": "In r²SCAN a band edge isn't well defined.", "TASK": -0.037, "LAK": -0.031}, {"member": "S", "note": "In r²SCAN a band edge isn't well defined.", "TASK": 0.01, "LAK": 0.021}, {"member": "Se", "note": "In r²SCAN a band edge isn't well defined.", "TASK": 0.002, "LAK": 0.016}, {"member": "Te", "note": "In r²SCAN a band edge isn't well defined.", "TASK": -0.011, "LAK": 0.007}], "agreement": {"margin": 0.01, "LAK against TASK": {"on_each_member's_sign": {"agree": 1, "disagree": 0, "too_close_to_tell": 3}, "on_each_pair's_order": {"agree": 4, "disagree": 0, "too_close_to_tell": 2}, "mean_difference": 0.0123, "mean_absolute_difference_as_percent_of_the_mean_size": 81.7, "mean_absolute_difference_in_changes_between_members_as_percent_of_their_mean_size": 25.3}}}, {"quantity": "the Fermi level's depth into the conduction band, in eV", "methods_and_checks": ["Plane-wave PAW calculations in VASP 6.6.1 (our patched build) of ordered supercells with the undoped lattice, on r²SCAN's structures (with rVV10 in a layered host), with no spin–orbit coupling. Our own script unfolds their bands onto the host's. The rise of the absorption edge, or of the Fermi level over the valence edge, missed our check: for 10 donors in oxides and GaN, HSE06's was always above the measured one, by a median of 0.24 eV, or 82%, and the meta-GGAs' by 0.23 to 0.29 eV. It had the right order in 39 of the 41 pairs of one lab's samples that differ by over 0.05 eV. Between two shapes of cell, for 120 donors and acceptors in r²SCAN, the dopant's effect on the Fermi level differed by a median of 0.006 eV (2% of its depth), and for one in ten by over 0.04 eV (9%). Its effect on the mass differed by under 4% of the mass for nine in ten."], "members": [{"member": "O", "note": "In r²SCAN a band edge isn't well defined.", "TASK": 1.172, "LAK": 1.175}, {"member": "S", "note": "In r²SCAN a band edge isn't well defined.", "TASK": 1.167, "LAK": 1.168}, {"member": "Se", "note": "In r²SCAN a band edge isn't well defined.", "TASK": 1.17, "LAK": 1.171}, {"member": "Te", "note": "In r²SCAN a band edge isn't well defined.", "TASK": 1.171, "LAK": 1.171}], "agreement": {"margin": 0.03, "LAK against TASK": {"on_each_member's_sign": {"agree": 4, "disagree": 0}, "on_each_pair's_order": {"agree": 0, "disagree": 0, "too_close_to_tell": 6}, "mean_difference": 0.00125, "mean_absolute_difference_as_percent_of_the_mean_size": 0.1, "mean_absolute_difference_in_changes_between_members_as_percent_of_their_mean_size": null}}}, {"quantity": "the electrons' optical mass, in free electron masses", "methods_and_checks": ["Plane-wave PAW calculations in VASP 6.6.1 (our patched build) of ordered supercells with the undoped lattice, on r²SCAN's structures (with rVV10 in a layered host), with no spin–orbit coupling. Our own script unfolds their bands onto the host's. The masses missed our check against measured plasma energies: for 10 pairs of host and dopant, HSE06's median error was 32%, and the meta-GGAs' 19 to 34%. In HSE06, Mo in In₂O₃ got no mass, and counts as a miss. P in Ge was within 1%, Sn in In₂O₃ about 10% too light, C in GaAs 45% too heavy, and Nb in SrTiO₃ 65% too light. Two labs' masses for Al in ZnO themselves differ by a factor of 1.8. Between two shapes of cell, for 120 donors and acceptors in r²SCAN, the dopant's effect on the Fermi level differed by a median of 0.006 eV (2% of its depth), and for one in ten by over 0.04 eV (9%). Its effect on the mass differed by under 4% of the mass for nine in ten."], "members": [{"member": "O", "note": "In r²SCAN a band edge isn't well defined.", "r²SCAN": 0.336, "TASK": 0.309, "LAK": 0.327}, {"member": "S", "note": "In r²SCAN a band edge isn't well defined.", "r²SCAN": 0.333, "TASK": 0.308, "LAK": 0.325}, {"member": "Se", "note": "In r²SCAN a band edge isn't well defined.", "r²SCAN": 0.333, "TASK": 0.308, "LAK": 0.325}, {"member": "Te", "note": "In r²SCAN a band edge isn't well defined.", "r²SCAN": 0.334, "TASK": 0.308, "LAK": 0.326}], "agreement": {"margin": 0.02, "all methods": {"on_each_member's_sign": {"agree": 4, "disagree": 0}, "on_each_pair's_order": {"agree": 0, "disagree": 0, "too_close_to_tell": 6}}, "TASK against r²SCAN": {"on_each_member's_sign": {"agree": 4, "disagree": 0}, "on_each_pair's_order": {"agree": 0, "disagree": 0, "too_close_to_tell": 6}, "mean_difference": -0.0258, "mean_absolute_difference_as_percent_of_the_mean_size": 7.7, "mean_absolute_difference_in_changes_between_members_as_percent_of_their_mean_size": null}, "LAK against r²SCAN": {"on_each_member's_sign": {"agree": 4, "disagree": 0}, "on_each_pair's_order": {"agree": 0, "disagree": 0, "too_close_to_tell": 6}, "mean_difference": -0.00825, "mean_absolute_difference_as_percent_of_the_mean_size": 2.5, "mean_absolute_difference_in_changes_between_members_as_percent_of_their_mean_size": null}}}, {"quantity": "the electrons' optical mass over that of the undoped host's rigid bands with as many, less one, in %", "methods_and_checks": ["Plane-wave PAW calculations in VASP 6.6.1 (our patched build) of ordered supercells with the undoped lattice, on r²SCAN's structures (with rVV10 in a layered host), with no spin–orbit coupling. Our own script unfolds their bands onto the host's. Between two shapes of cell, for 120 donors and acceptors in r²SCAN, the dopant's effect on the Fermi level differed by a median of 0.006 eV (2% of its depth), and for one in ten by over 0.04 eV (9%). Its effect on the mass differed by under 4% of the mass for nine in ten."], "members": [{"member": "O", "note": "In r²SCAN a band edge isn't well defined.", "r²SCAN": 1.0, "TASK": 1.0, "LAK": 1.0}, {"member": "S", "note": "In r²SCAN a band edge isn't well defined.", "r²SCAN": 0.0, "TASK": 0.0, "LAK": 0.0}, {"member": "Se", "note": "In r²SCAN a band edge isn't well defined.", "r²SCAN": 0.0, "TASK": 0.0, "LAK": 0.0}, {"member": "Te", "note": "In r²SCAN a band edge isn't well defined.", "r²SCAN": 0.0, "TASK": 0.0, "LAK": 0.0}], "agreement": {"margin": 8.0, "all methods": {"on_each_member's_sign": {"agree": 0, "disagree": 0, "too_close_to_tell": 4}, "on_each_pair's_order": {"agree": 0, "disagree": 0, "too_close_to_tell": 6}}, "TASK against r²SCAN": {"on_each_member's_sign": {"agree": 0, "disagree": 0, "too_close_to_tell": 4}, "on_each_pair's_order": {"agree": 0, "disagree": 0, "too_close_to_tell": 6}, "mean_difference": 0.0, "mean_absolute_difference_as_percent_of_the_mean_size": null, "mean_absolute_difference_in_changes_between_members_as_percent_of_their_mean_size": null}, "LAK against r²SCAN": {"on_each_member's_sign": {"agree": 0, "disagree": 0, "too_close_to_tell": 4}, "on_each_pair's_order": {"agree": 0, "disagree": 0, "too_close_to_tell": 6}, "mean_difference": 0.0, "mean_absolute_difference_as_percent_of_the_mean_size": null, "mean_absolute_difference_in_changes_between_members_as_percent_of_their_mean_size": null}}}, {"quantity": "the rise of the vertical absorption edge with electrons, at the undoped lattice, in eV", "methods_and_checks": ["Plane-wave PAW calculations in VASP 6.6.1 (our patched build) of ordered supercells with the undoped lattice, on r²SCAN's structures (with rVV10 in a layered host), with no spin–orbit coupling. Our own script unfolds their bands onto the host's. None of these functionals has the carriers' dynamical screening, which narrows a real doped crystal's gap, and only the hybrid has part of their exchange. The rise of the absorption edge, or of the Fermi level over the valence edge, missed our check: for 10 donors in oxides and GaN, HSE06's was always above the measured one, by a median of 0.24 eV, or 82%, and the meta-GGAs' by 0.23 to 0.29 eV. It had the right order in 39 of the 41 pairs of one lab's samples that differ by over 0.05 eV."], "members": [{"member": "O", "note": "In r²SCAN a band edge isn't well defined.", "r²SCAN": 1.324, "TASK": 1.237, "LAK": 1.241}, {"member": "S", "note": "In r²SCAN a band edge isn't well defined.", "r²SCAN": 1.363, "TASK": 1.279, "LAK": 1.286}, {"member": "Se", "note": "In r²SCAN a band edge isn't well defined.", "r²SCAN": 1.36, "TASK": 1.275, "LAK": 1.284}, {"member": "Te", "note": "In r²SCAN a band edge isn't well defined.", "r²SCAN": 1.351, "TASK": 1.263, "LAK": 1.274}], "agreement": {"margin": 0.03, "all methods": {"on_each_member's_sign": {"agree": 4, "disagree": 0}, "on_each_pair's_order": {"agree": 2, "disagree": 0, "too_close_to_tell": 4}}, "TASK against r²SCAN": {"on_each_member's_sign": {"agree": 4, "disagree": 0}, "on_each_pair's_order": {"agree": 2, "disagree": 0, "too_close_to_tell": 4}, "mean_difference": -0.086, "mean_absolute_difference_as_percent_of_the_mean_size": 6.4, "mean_absolute_difference_in_changes_between_members_as_percent_of_their_mean_size": null}, "LAK against r²SCAN": {"on_each_member's_sign": {"agree": 4, "disagree": 0}, "on_each_pair's_order": {"agree": 2, "disagree": 0, "too_close_to_tell": 4}, "mean_difference": -0.0782, "mean_absolute_difference_as_percent_of_the_mean_size": 5.8, "mean_absolute_difference_in_changes_between_members_as_percent_of_their_mean_size": null}}}, {"quantity": "the lattice's mean linear strain over the dopants' density, in Å³", "methods_and_checks": ["r²SCAN in VASP 6.6.1 (our patched build): the stress of an ordered supercell, relaxed at the undoped lattice, over the host's stiffness. Against measured lattices, for 17 dopants in Si, Ge, diamond, GaAs, GaSb and two oxides, the median error in the strain over the dopants' density was 0.25 Å³, or 9%, with every sign right, which passed our check. In those oxides, Nb's in SrTiO₃ was 1% too large, and Sn's in In₂O₃ 37% too small. It has no layered host."], "members": [{"member": "O", "note": "In r²SCAN a band edge isn't well defined.", "r²SCAN": 1.17}, {"member": "S", "note": "In r²SCAN a band edge isn't well defined.", "r²SCAN": 6.04}, {"member": "Se", "note": "In r²SCAN a band edge isn't well defined.", "r²SCAN": 7.38}, {"member": "Te", "note": "In r²SCAN a band edge isn't well defined.", "r²SCAN": 9.6}]}, {"quantity": "the scattering potential for electrons, in eV Å³", "methods_and_checks": ["Plane-wave PAW calculations in VASP 6.6.1 (our patched build) of ordered supercells with the undoped lattice, on r²SCAN's structures (with rVV10 in a layered host), with no spin–orbit coupling. Our own script unfolds their bands onto the host's. The array folds host states near the conduction edge onto each other, and the dopant's self-consistent potential mixes them. The scattering potential is the root-mean-square matrix element between those that first become nearly level, about 0.90 eV from the edge and 0.37 Å⁻¹ apart, times the cell's volume. Where a second band is nearly level at the same wavevector, the mean includes the element with it too, which may be zero by symmetry. In the Born approximation the rate of scattering between them goes as its square. It isn't a mobility, and says nothing of scattering between other states. It's left out where the dopant mixes them strongly with further levels. It hasn't been checked against measurements."], "members": [{"member": "O", "note": "In r²SCAN a band edge isn't well defined.", "TASK": 56.0, "LAK": 52.0}, {"member": "S", "note": "In r²SCAN a band edge isn't well defined.", "TASK": 36.0, "LAK": 29.0}, {"member": "Se", "note": "In r²SCAN a band edge isn't well defined.", "TASK": 43.0, "LAK": 33.0}, {"member": "Te", "note": "In r²SCAN a band edge isn't well defined.", "TASK": 56.0, "LAK": 43.0}], "agreement": {"margin": 10.0, "LAK against TASK": {"on_each_member's_sign": {"agree": 4, "disagree": 0}, "on_each_pair's_order": {"agree": 3, "disagree": 0, "too_close_to_tell": 3}, "mean_difference": -8.5, "mean_absolute_difference_as_percent_of_the_mean_size": 17.8, "mean_absolute_difference_in_changes_between_members_as_percent_of_their_mean_size": 41.1}}}]}